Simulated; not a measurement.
{"material": "amorphous SiO₂/largely crystalline HfO₂ with an oxide layer of 50% Tb and 50% Tm", "family": "dipole layers between amorphous silica and largely crystalline hafnia", "design": {"dopant": "Tb", "codopant": "Tm", "share": 50}, "added_cations_1e14_per_cm2": {"Tb": 3.63, "Tm": 3.63}, "method": "Learned potentials made this structure. NEP89 quenched the two films, and PET-MAD relaxed them, and then, with every mass set to 25 u, melted the middle of the stack at 5000 K, held it at 3200 K for 4.5 ps, cooled it to 1400 K in 9 ps and then to 100 K, and relaxed it. r²SCAN in our DFT code at 500 eV (PAW, Γ point, dipole correction) then relaxed it for up to 12 steps, towards 0.12 eV/Å. Atoms tagged 0 stayed where the potentials put them, and those tagged 2 moved as one body. The undoped stacks' and crystalline oxides' values were calculated beforehand in our DFT code, with the same PAW files. A threshold shift is the vacuum step of a blank, which is the same stack with a layer of HfO₂, less this stack's. The learned potential is poor for open 4f shells, so it melted Y in place of Tb, and only the DFT relaxation tells the two apart. There Tb is trivalent, with its 4f electrons held in the core, so their levels are left out of the gap. The learned potential is poor for open 4f shells, so it melted Lu in place of Tm, and only the DFT relaxation tells the two apart. There Tm is trivalent, with its 4f electrons held in the core, so their levels are left out of the gap.", "check_against_measurements": "This method missed its check: for six elements, differences between mean shifts were 0.32 V off, where 0.25 was allowed and predicting no change gives 0.44. That supports a large change's direction, and not its size. The other quantities are unchecked. No measured shift was compared for Tb. No measured shift was compared for Tm.", "limits": "There is no silicon channel, gate metal or fixed charge, and the layer was put at the interface by hand. The potentials have no explicit long-range electrostatics. PET-MAD's energies favour large dipoles more than r²SCAN's do, so it probably exaggerates differences between layers. The slab's free faces can set its gap. The melt's height is fixed by an assumed volume for each oxide, which the added thickness mostly repeats.", "note": "This is one small glass. Its step scatters from glass to glass by 0.6 to 1.2 V, depending on the layer, so only the mean of many is a prediction. A state's shares are as our DFT code divides it among the atoms, and another division would give other shares.", "caution": "Some of these results are doubtful; see the notes after them.", "zero_of_the_shifts": "The blank only adds HfO₂ to HfO₂, which should shift nothing, yet its vacuum step lies 0.26 ± 0.05 V from that of the stack with no layer, for an unknown cause. So the zero of these shifts is unsure by about that much, and those from the blank were mostly more negative than the measured ones.", "threshold_shift_of_all_cells_V": {"mean": -0.295, "standard_error": 0.077, "cells": 128, "mean_from_the_stack_with_no_layer": -0.03}, "r2SCAN": {"vacuum_step_hafnia_less_silica_eV": 0.193, "slab_gap_eV": 3.104, "highest_filled_state_shares": {"O": 0.95, "Si": 0.02, "Hf": 0.01, "Tm": 0.02, "Tb": 0.01}, "lowest_empty_state_shares": {"O": 0.61, "Si": 0.39, "Hf": 0.0, "Tm": 0.0, "Tb": 0.0}, "threshold_shift_V": -2.196, "largest_force_left_eV_per_angstrom": 0.09, "dopants": {"Tb": {"effective_coordination_number": 5.75, "oxygen_bond_angstrom": 2.328, "share_of_its_oxygens_on_Si": 0.65, "share_of_its_oxygens_on_Hf": 0.4}, "Tm": {"effective_coordination_number": 5.85, "oxygen_bond_angstrom": 2.207, "share_of_its_oxygens_on_Si": 0.39, "share_of_its_oxygens_on_Hf": 0.57}}, "Si_O_Si_bridges": 38, "oxygens_on_one_Si": 19, "O_O_bonds": 0}, "structure_from_the_learned_potentials": {"cell_angstrom": [10.5, 10.5, 30.0], "elements": "O O Si O Si Si Si O O O O Si O O O O O O O Si O Si O Si O Si Si O O Si O Si O O O O O Si O O Si O Si Si O O Si O O O O Si Si O O O Si O Si O O O O O O O O Si O Si Si O Hf O O Hf O Hf O O Hf O Hf O O O O O Hf Hf O O Hf O O O O Hf O O Hf O O O O O O O Hf Hf O O O O Hf O Hf O Hf Hf O O Hf Hf Hf O O Hf O O Hf O Hf O O O O Hf O Hf O O O O O Tm Tb O Tm Tb O Tb O O Tm O O Tm O Tb O O O O", "tags": "01110001101101101001010101101101101111000100010111111011000110001001110122111111122221211221121121211211112212212122222112221121222221112211212111111111111111111111", "positions_angstrom": [[1.367, 3.552, 9.307], [0.11, 4.743, 14.058], [7.262, 4.34, 9.311], [2.994, 2.726, 11.229], [2.68, 0.043, 7.512], [1.785, 3.06, 7.811], [7.221, 2.867, 6.196], [4.338, 0.222, 11.924], [9.683, 0.582, 10.689], [1.906, 1.447, 7.744], [6.062, 8.758, 11.461], [4.567, 9.102, 12.036], [5.672, 4.278, 8.899], [8.773, 8.66, 13.553], [4.26, 8.347, 13.411], [3.459, 10.0, 8.858], [3.717, 6.88, 15.602], [0.466, 3.497, 6.886], [2.461, 7.602, 8.838], [0.175, 0.943, 17.295], [6.526, 1.433, 5.795], [9.68, 8.201, 12.238], [8.234, 2.994, 7.548], [7.423, 9.446, 10.893], [9.153, 5.465, 6.818], [3.906, 2.505, 14.607], [6.835, 8.882, 16.107], [6.089, 9.77, 7.029], [7.597, 0.07, 12.12], [8.172, 10.233, 13.683], [8.081, 5.749, 9.137], [0.496, 10.236, 10.887], [0.292, 2.884, 11.668], [5.876, 3.805, 6.409], [2.953, 1.608, 13.577], [1.866, 0.478, 11.251], [5.361, 2.788, 13.842], [1.562, 3.544, 10.98], [10.291, 7.312, 8.131], [7.688, 7.738, 7.606], [4.943, 3.433, 7.72], [5.498, 9.44, 16.896], [8.811, 6.591, 7.939], [9.366, 3.856, 6.666], [3.839, 0.305, 6.364], [3.606, 8.366, 10.962], [5.399, 0.698, 6.761], [0.415, 9.175, 12.145], [1.629, 5.036, 11.706], [8.087, 3.497, 13.381], [10.066, 6.651, 12.498], [0.934, 5.696, 13.047], [6.766, 3.417, 14.36], [5.242, 8.067, 8.819], [7.732, 3.38, 10.408], [7.338, 2.543, 15.587], [3.756, 8.474, 9.39], [8.5, 3.417, 5.276], [6.584, 8.789, 8.196], [1.944, 6.824, 13.655], [8.602, 8.312, 11.016], [1.533, 9.385, 7.216], [3.312, 3.668, 7.509], [7.314, 9.8, 9.245], [7.075, 10.062, 14.879], [0.505, 9.265, 9.608], [5.182, 1.82, 7.951], [3.056, 1.268, 11.997], [9.178, 0.973, 13.832], [3.091, 7.752, 14.44], [1.046, 8.33, 8.394], [6.666, 4.968, 14.814], [8.421, 9.774, 23.189], [4.923, 0.709, 24.716], [5.054, 2.193, 20.91], [4.92, 9.191, 19.026], [1.681, 10.214, 20.992], [2.672, 0.109, 16.266], [8.422, 7.366, 21.076], [4.877, 5.355, 21.073], [10.33, 0.749, 20.607], [10.169, 5.642, 22.908], [1.417, 4.523, 23.193], [3.171, 0.386, 22.905], [3.17, 5.633, 22.898], [9.28, 6.384, 15.921], [10.171, 0.391, 22.897], [3.175, 9.952, 18.157], [1.509, 3.545, 19.317], [6.671, 7.109, 24.29], [1.419, 0.708, 24.718], [3.02, 5.01, 19.144], [10.319, 5.799, 17.455], [1.417, 3.15, 24.667], [6.644, 10.418, 19.114], [2.472, 9.156, 15.011], [4.916, 3.151, 24.671], [8.316, 3.733, 19.25], [3.169, 3.107, 22.711], [9.382, 6.917, 18.849], [6.764, 6.301, 20.786], [8.418, 5.962, 24.724], [3.494, 7.827, 19.539], [4.73, 10.138, 20.88], [1.445, 4.894, 21.125], [1.339, 2.202, 20.932], [10.17, 8.364, 22.71], [6.67, 8.363, 22.707], [6.799, 1.167, 20.65], [10.171, 7.112, 24.296], [4.92, 5.96, 24.712], [4.973, 4.531, 17.276], [10.171, 3.115, 22.71], [8.38, 10.22, 21.122], [3.171, 7.106, 24.286], [3.17, 8.359, 22.702], [10.172, 1.858, 24.291], [6.672, 0.39, 22.9], [6.671, 1.856, 24.295], [3.184, 1.301, 20.884], [10.266, 9.632, 19.426], [8.422, 0.708, 24.717], [1.42, 9.773, 23.189], [3.171, 1.856, 24.295], [10.052, 6.235, 20.706], [6.771, 5.076, 19.178], [8.42, 8.403, 24.663], [2.973, 6.265, 20.704], [4.92, 8.401, 24.66], [8.422, 3.15, 24.665], [4.92, 4.518, 23.192], [6.671, 5.638, 22.901], [8.421, 4.525, 23.195], [4.151, 1.442, 15.851], [6.824, 7.414, 15.516], [8.324, 4.83, 21.093], [1.423, 8.402, 24.662], [4.922, 9.772, 23.189], [1.366, 7.127, 17.623], [1.555, 8.678, 18.849], [1.422, 5.961, 24.719], [8.656, 2.086, 20.42], [6.665, 3.111, 22.714], [8.642, 4.286, 17.33], [10.205, 4.609, 19.386], [4.895, 3.756, 19.257], [8.371, 6.209, 14.151], [8.004, 9.251, 17.158], [3.086, 5.172, 16.604], [6.755, 5.613, 16.92], [3.185, 2.338, 19.122], [9.66, 2.775, 15.154], [1.18, 4.26, 17.33], [0.36, 1.723, 18.724], [8.897, 2.171, 11.769], [1.125, 1.569, 16.09], [9.169, 1.268, 16.847], [8.309, 8.802, 19.307], [3.177, 3.84, 15.017], [6.966, 0.996, 17.067], [1.193, 7.359, 20.467], [6.706, 2.449, 18.816], [6.275, 7.704, 19.386], [0.858, 9.966, 17.251]]}, "structure_after_r2SCAN": {"cell_angstrom": [10.5, 10.5, 30.0], "elements": "O O Si O Si Si Si O O O O Si O O O O O O O Si O Si O Si O Si Si O O Si O Si O O O O O Si O O Si O Si Si O O Si O O O O Si Si O O O Si O Si O O O O O O O O Si O Si Si O Hf O O Hf O Hf O O Hf O Hf O O O O O Hf Hf O O Hf O O O O Hf O O Hf O O O O O O O Hf Hf O O O O Hf O Hf O Hf Hf O O Hf Hf Hf O O Hf O O Hf O Hf O O O O Hf O Hf O O O O O Tm Tb O Tm Tb O Tb O O Tm O O Tm O Tb O O O O", "tags": "01110001101101101001010101101101101111000100010111111011000110001001110122111111122221211221121121211211112212212122222112221121222221112211212111111111111111111111", "positions_angstrom": [[1.367, 3.552, 9.307], [0.184, 4.877, 14.019], [7.244, 4.362, 9.343], [3.06, 2.816, 11.197], [2.68, 0.043, 7.512], [1.785, 3.06, 7.811], [7.221, 2.867, 6.196], [4.379, 0.284, 11.814], [9.746, 0.734, 10.54], [1.906, 1.447, 7.744], [6.105, 8.798, 11.459], [4.608, 9.172, 12.004], [5.672, 4.278, 8.899], [8.813, 8.822, 13.527], [4.325, 8.45, 13.393], [3.459, 10.0, 8.858], [3.722, 6.989, 15.564], [0.466, 3.497, 6.886], [2.461, 7.602, 8.838], [0.023, 0.922, 17.067], [6.526, 1.433, 5.795], [9.74, 8.348, 12.243], [8.234, 2.994, 7.548], [7.451, 9.49, 10.877], [9.153, 5.465, 6.818], [3.91, 2.563, 14.445], [6.691, 8.934, 15.833], [6.089, 9.77, 7.029], [7.64, 0.171, 12.02], [8.17, 10.372, 13.611], [8.081, 5.749, 9.137], [0.522, 10.352, 10.799], [0.385, 2.928, 11.716], [5.876, 3.805, 6.409], [2.938, 1.585, 13.491], [1.939, 0.556, 11.063], [5.327, 2.82, 13.607], [1.608, 3.614, 10.979], [10.291, 7.312, 8.131], [7.688, 7.738, 7.606], [4.943, 3.433, 7.72], [5.352, 9.471, 16.631], [8.811, 6.591, 7.939], [9.366, 3.856, 6.666], [3.839, 0.305, 6.364], [3.642, 8.389, 10.962], [5.399, 0.698, 6.761], [0.421, 9.387, 12.13], [1.641, 5.134, 11.63], [8.053, 3.754, 13.246], [10.142, 6.799, 12.45], [0.975, 5.815, 12.989], [6.69, 3.525, 14.165], [5.242, 8.067, 8.819], [7.728, 3.384, 10.405], [7.247, 2.649, 15.382], [3.756, 8.474, 9.39], [8.5, 3.417, 5.276], [6.584, 8.789, 8.196], [2.023, 6.93, 13.559], [8.644, 8.381, 11.019], [1.533, 9.385, 7.216], [3.312, 3.668, 7.509], [7.314, 9.8, 9.245], [6.955, 10.181, 14.681], [0.505, 9.265, 9.608], [5.182, 1.82, 7.951], [3.088, 1.32, 11.897], [9.126, 1.141, 13.775], [3.129, 7.86, 14.385], [1.046, 8.33, 8.394], [6.446, 5.06, 14.599], [8.298, 9.802, 22.904], [4.8, 0.737, 24.431], [4.911, 2.172, 20.643], [4.8, 9.187, 18.75], [1.556, 10.197, 20.702], [2.592, 0.26, 16.087], [8.283, 7.393, 20.806], [4.749, 5.362, 20.768], [10.198, 0.756, 20.346], [10.045, 5.67, 22.622], [1.294, 4.55, 22.908], [3.048, 0.414, 22.619], [3.046, 5.661, 22.613], [8.974, 6.293, 15.719], [10.048, 0.419, 22.611], [3.057, 10.059, 17.971], [1.366, 3.545, 19.053], [6.548, 7.137, 24.004], [1.296, 0.736, 24.432], [2.86, 5.03, 18.835], [10.185, 5.845, 17.195], [1.293, 3.178, 24.382], [6.504, 10.428, 18.844], [2.466, 9.262, 14.888], [4.793, 3.179, 24.386], [8.219, 3.723, 18.985], [3.046, 3.135, 22.426], [9.214, 6.927, 18.574], [6.649, 6.302, 20.503], [8.295, 5.989, 24.438], [3.359, 7.83, 19.238], [4.617, 10.113, 20.612], [1.326, 4.901, 20.844], [1.23, 2.2, 20.667], [10.046, 8.392, 22.425], [6.547, 8.391, 22.421], [6.667, 1.176, 20.385], [10.048, 7.14, 24.01], [4.797, 5.988, 24.427], [4.868, 4.595, 17.052], [10.048, 3.143, 22.424], [8.25, 10.239, 20.841], [3.048, 7.134, 24.001], [3.047, 8.387, 22.417], [10.048, 1.886, 24.006], [6.549, 0.418, 22.614], [6.548, 1.884, 24.009], [3.059, 1.272, 20.568], [10.137, 9.651, 19.15], [8.298, 0.736, 24.432], [1.297, 9.801, 22.903], [3.047, 1.884, 24.01], [9.912, 6.265, 20.447], [6.697, 5.076, 18.906], [8.296, 8.431, 24.378], [2.837, 6.271, 20.411], [4.796, 8.429, 24.375], [8.299, 3.178, 24.38], [4.796, 4.546, 22.907], [6.548, 5.666, 22.616], [8.297, 4.553, 22.91], [4.176, 1.539, 15.723], [6.679, 7.506, 15.152], [8.22, 4.846, 20.817], [1.299, 8.43, 24.376], [4.798, 9.8, 22.903], [1.232, 7.146, 17.336], [1.438, 8.712, 18.589], [1.299, 5.988, 24.433], [8.546, 2.1, 20.163], [6.542, 3.139, 22.429], [8.581, 4.21, 17.059], [10.092, 4.665, 19.103], [4.781, 3.788, 19.007], [8.165, 6.267, 13.868], [7.86, 9.199, 16.898], [2.961, 5.228, 16.416], [6.639, 5.749, 16.695], [3.057, 2.378, 18.839], [9.606, 3.061, 15.239], [0.981, 4.251, 17.017], [0.234, 1.729, 18.484], [8.964, 2.245, 11.787], [0.986, 1.629, 15.913], [9.006, 1.253, 16.685], [8.166, 8.83, 19.042], [3.162, 3.902, 14.797], [6.76, 1.058, 16.797], [1.062, 7.363, 20.168], [6.577, 2.47, 18.591], [6.146, 7.682, 19.078], [0.762, 9.978, 16.991]]}, "notes_on_the_results": {"known_limit": "Where our DFT code holds a lanthanide's 4f shell in the core, it uses pslibrary's PAW files with an added f projector. That projector was set by agreement with VASP, so a repeat in VASP isn't wholly independent. "}, "run_times": ["melt and quench of 2 cells with the learned potential PET-MAD, 64 runs (164 atoms): 1,967 to 5,433 s each on 4 vCPUs (AMD EPYC, Intel Xeon).", "r²SCAN relaxation in our DFT code, 128 runs (164 atoms): 155 to 978 s each on 16 vCPUs (AMD EPYC, Intel Xeon).", "HSE06 single point in our DFT code, 4 runs (164 atoms): 608 to 1,750 s each on 16 vCPUs (AMD EPYC, Intel Xeon)."]}